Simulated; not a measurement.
{"formula": "TiNiPdZn", "space_group": "I-4m2", "property": "orbital make-up of the electronic states", "method": {"name": "r²SCAN, with Löwdin's projections of the states", "program": "our DFT code", "known_error": "In our tests on 61 crystals, our DFT code and VASP agreed within 0.05 eV on a centre and 1 point on a share nine times in ten, but another choice of orbitals often changes a share by 10 to 60% of itself, and typically moves a centre by 0.1 eV, or by 0.3 for an early metal's d and 0.7 for a metal's p."}, "notes": ["Our DFT code projects the states on free atoms' orbitals, made orthogonal by Löwdin's method, and our own script averages over energy, so counts and shares are approximate.", "A shell's centre is the mean energy of the middle 80% of its filled states, over all its element's atoms, and its marks are the means around their 10% and 90% points. Its count includes its share of the bonds, so a formally empty shell has one too.", "In our tests against measurement (in arXiv:1505.05245 and arXiv:2007.11150), r²SCAN put the d states of Zn and Cd 1.6 to 3.2 eV too high.", "Energies are from the Fermi level, and states are counted down to −12 eV, or −17 for Ti 3d and Zn 3d. A shell may have gaps between its marks, so its centre is a mean and needn't be a level. Weight in a distant band can pull a mark far out, and the centre too.", "Densities of states are of both spins, and are converged to about 5%, except beside narrow peaks and in dips. Those at the Fermi level are averaged over about 0.1 eV, so beside a steep edge they take in its tail.", "The rest of the states lies in shells that aren't named, such as most elements' outer s, or in no orbital, as between the atoms. Most metals' empty p shells aren't projected on, so their neighbours' counts and shares take in part of that weight."], "caution": "Some of these results are doubtful; see the notes after them.", "structure": {"cell": {"a": 3.845, "c": 7.262}, "sites": [["Ti", "2a", 0, 0, 0], ["Ni", "2c", 0, 0.5, 0.25], ["Pd", "2d", 0, 0.5, 0.75], ["Zn", "2b", 0, 0, 0.5]], "relaxed_in": "r²SCAN", "starting_structure": "a calculated one from the Alexandria database"}, "values": {"filled_shells": {"Ti 3d": {"electrons_per_atom": 3.0, "centre_eV": -2.54, "lower_mark_eV": -5.6, "upper_mark_eV": -0.6}, "Ni 3d": {"electrons_per_atom": 8.9, "centre_eV": -2.34, "lower_mark_eV": -3.8, "upper_mark_eV": -1.6}, "Pd 4d": {"electrons_per_atom": 9.3, "centre_eV": -4.41, "lower_mark_eV": -5.9, "upper_mark_eV": -2.6}, "Zn 3d": {"electrons_per_atom": 9.9, "centre_eV": -7.8, "lower_mark_eV": -8.0, "upper_mark_eV": -7.2}}, "states_at_the_fermi_level_per_eV_per_atom": 0.27, "mean_states_per_eV_per_atom_in_ranges_from_the_fermi_level": {"−1.5 to 0 eV": 0.4, "−0.3 to 0 eV": 0.15, "0 to 0.3 eV": 1.57, "0 to 1.5 eV": 1.01}, "shares_at_the_fermi_level_percent": {"Ti 3d": 49, "Ni 3d": 21, "Pd 4d": 10, "the rest": 20}, "states_at_the_fermi_level_per_eV_per_atom_of_its_element": {"Ti 3d": 0.53, "Ni 3d": 0.23, "Pd 4d": 0.1, "Zn 3d": 0.004}}, "ground_state": {"method": "r²SCAN", "program": "our DFT code", "energy_above_hull_meV_per_atom": 29, "magnetic_order": "none"}, "notes_on_the_results": {"notes": ["Averaged over about 0.1 eV, the curve that gives the ranges' means has 0.543 at its own Fermi level, so the figures at the Fermi level depend much on how the states are smeared and sampled.", "Within 1.5 eV of the Fermi level the density of states, per eV and atom and averaged over about 0.1 eV, is highest (1.88) at +0.15 eV. It stays above half of that from +0.03 to +0.33 eV. Within 1.5 eV of the Fermi level it is lowest (0.13) at −0.15 eV."]}, "run_times": {"this_property": ["Our DFT code, r²SCAN single point with density of states (4 atoms, 11×11×11 k-mesh, 19×19×19 k-mesh for the density of states): 47 s on 4 vCPUs (AMD EPYC)."]}}